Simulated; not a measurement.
{"formula": "GaAlSb2", "space_group": "R3m", "property": "point defect", "of": {"defect": "Tm on Ga's site"}, "method": {"name": "r²SCAN+rVV10 supercell at one k-point, searched from several starting structures in PBEsol, corrected for its size, and set against HSE06's band edges, with the 4f electrons of Tm held in the core, as many as Tm³⁺ has", "program": "VASP 6.6.1, with our DFT code for the band edges and the permittivity, and pydefect 0.10.1 for the correction", "known_error": "This sort of defect wasn't checked systematically, but donors' levels deeper than 0.1 eV were 0.4 eV from measured ones on average, and anion vacancies' 0.6 eV; any level at which the 4f shell of Tm gains or loses an electron is missing, and so is any charge that needs one; formation energies were 0.5 eV off for Schottky and Frenkel pairs, nearly all in halides, and a like calculation of neutral oxygen vacancies was 0.8 eV off."}, "notes": ["Charges from +2 to −4 were calculated, in a supercell of 48 atoms whose images lie 11.5 Å apart. There, at one mean-value k-point, away from Γ, VASP relaxed 24 defect structures with PBEsol, and then, with r²SCAN+rVV10, the best at each charge that the defect held. A relaxation stops, often at its first step in the second functional, once it is predicted to gain under 4 meV more in the first or 8 meV in the second, and that gain is counted. One that runs out of steps may have up to 50 meV left. The size correction (after Kumagai and Oba) uses a static permittivity of 13.6 to 13.8 by axis.", "The 4f electrons of Tm are held in the core, so any band edge, level or trapping that they would bring is left out.", "The remaining notes are on the crystal's structure and ground state.", "Without spin–orbit coupling, a narrow gap in r²SCAN+rVV10 of a compound of Sb, Te, Hg or Tl can be too wide as well as too narrow.", "With spin–orbit coupling a gap in r²SCAN+rVV10 is usually too narrow, so it needn't be nearer the real one than the gap without."], "caution": "Some of these results are doubtful; see the notes after them.", "values": {"host_band_gap_eV": 1.05, "stable_charges": [0], "transition_levels": [], "formation_energy_with_fermi_level_at_valence_band_top_eV": {"0": 2.2, "-1": 3.91}, "formation_energy_with_fermi_level_in_mid_gap_eV": 2.2, "growth_for_these_energies": {"favours_the_defect": "most", "chemical_potentials_from_elements_at_0_K_eV": {"Tm": -2.24, "Ga": 0.0}, "in_equilibrium_with": ["solid AlSb from the Materials Project", "solid TmSb from the Materials Project"]}}, "structure": {"cell": {"a": 4.338, "c": 21.234}, "sites": [["Ga", "3a", 0, 0, 0], ["Al", "3a", 0, 0, 0.4997], ["Sb", "3a", 0, 0, 0.1246], ["Sb", "3a", 0, 0, 0.6253]], "relaxed_in": "r²SCAN+rVV10", "starting_structure": "a calculated one from the Materials Project"}, "ground_state": {"method": "r²SCAN+rVV10", "program": "our DFT code", "energy_above_hull_meV_per_atom": 3, "magnetic_order": "none"}, "notes_on_the_results": {"notes": ["Aligned by the mean electrostatic potential, HSE06's valence-band top lies 0.17 eV below r²SCAN+rVV10's, and its conduction-band bottom 0.19 eV above r²SCAN+rVV10's, whose gap is 0.68 eV with the supercell's settings. These values leave out spin–orbit coupling, which narrows the ground state's gap by 0.21 eV. Unless it is said below, a deep level stays put while those edges move, so its depth changes by that edge's shift.", "The defect is neutral at every Fermi level, with no level in the gap.", "At a charge of 0, it has 4 Sb at 2.88 Å, where Ga had 4 Sb at 2.65 Å.", "These energies put the crystal 3 meV per atom above its competing phases of other formulas, which is within the functional's error, so it is taken as level with them, which narrows the chemical potentials' range or fixes them.", "These numbers aren't settled, and are only for information. With the Fermi level at the valence-band top, the formation energy came out at 7.83 eV at a charge of −3 and 10.10 eV at −4.", "With the Fermi level at the valence-band top, the formation energy is 5.84 eV at a charge of −2. By these runs that charge is never stable, and in a larger cell the defect may not keep it.", "At a charge of −1, where it isn't stable, the last carriers may be the band's own, which only so small a cell holds near the defect. An electron that might trap itself beside it wasn't sought. Only the nearest neighbours are listed, so longer bonds may be left out."]}, "run_times": {"this_property": ["Our DFT code, r²SCAN single point, 2 runs (4 atoms): 5 s (108 k-points) and 8 s (392 k-points) on 4 vCPUs (AMD EPYC).", "Our DFT code, r²SCAN single point with band energies, 4 runs (4 atoms, 196 k-points): from 6 s (bands at 4 k-points) to 12 s (bands at 98 k-points) on 4 vCPUs, summing to 32 s.", "Our DFT code, HSE06 single point with band energies (4 atoms, 108 k-points, bands at 1 k-point): 20 s on 16 vCPUs (AMD EPYC).", "Our DFT code, r²SCAN DFPT Γ-point phonons, permittivity and Born charges with their ground state (4 atoms, 392 k-points, further k-points of its own for the field's response): 2.6 min on 4 vCPUs (Intel Xeon 6975P-C).", "pydefect, finite-size charge corrections, 27 runs: 2 s each on 4 vCPUs (Intel Xeon), summing to 54 s.", "Its runs, timed or not, include those on the perfect crystal, and any on an element, but not those behind its hull of competing phases."]}}